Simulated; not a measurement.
{"formula": "AgAuF4", "space_group": "C2/c", "property": "effective masses", "method": {"name": "r²SCAN+rVV10 without spin–orbit coupling or phonons, as the bare bands' conductivity masses, averaged over each edge's carriers at 300 K", "program": "The DFT code and BoltzTraP2 26.3.1"}, "notes": ["A carrier's mass is the harmonic mean over directions.", "The distance to the next band is the least at one k-point, among the states within 0.1 eV of the edge.", "Spin–orbit coupling on its heavy atoms can change the masses markedly.", "Values are capped at 50 mₑ. A heavier mass is only rough, and the interpolation's noise can make it far too light.", "Coordinates of k are in the reciprocal axes of the conventional cell.", "The remaining notes are on the crystal's structure and ground state.", "r²SCAN+rVV10 puts Cu's and Ag's filled d levels too high, so such a compound's gap is typically 1 to 2 eV too narrow, and can close."], "caution": "Some of these results are doubtful; see the notes after them.", "structure": {"cell": {"a": 9.419, "b": 4.086, "c": 8.497, "beta": 96.52}, "sites": [["Ag", "4e", 0, 0.2358, 0.25], ["Au", "4c", 0.25, 0.25, 0], ["F", "8f", 0.0511, 0.2679, 0.9119], ["F", "8f", 0.2369, 0.3905, 0.6462]], "relaxed_in": "r²SCAN+rVV10", "starting_structure": "a calculated one from the Open Quantum Materials Database"}, "values": {"electron_mass_mₑ": 13, "electron_masses_by_direction_mₑ": {"at 15° from [101]": 6.4, "along b": 20, "at 21° from [10−1]": 34}, "electron_mass_within_layers_mₑ": 10, "electron_density_of_states_mass_mₑ": 24, "effective_density_of_conduction_states_at_300_K_per_cm3": 2.9e+21, "conduction_bottom_at": "near k = (1, 0.14, −0.06)", "distance_to_the_next_conduction_band_eV": 0.0, "hole_mass_mₑ": 3.1, "hole_masses_by_direction_mₑ": {"along b": 1.5, "along [101]": 3.4, "at 7° from [10−1]": "over 50"}, "hole_mass_within_layers_mₑ": 2.1, "hole_density_of_states_mass_mₑ": 6.2, "effective_density_of_valence_states_at_300_K_per_cm3": 3.9e+20, "valence_top_at": "zone-boundary point k = (1, 0, 0)", "distance_to_the_next_valence_band_eV": 0.0}, "ground_state": {"method": "r²SCAN+rVV10", "program": "dft", "energy_above_hull_meV_per_atom": 42, "magnetic_order": "none"}, "notes_on_the_results": {"notes": ["Holes, whose edge lies at the zone-boundary point k = (1, 0, 0): 1.47 mₑ along b, 3.44 along [101] and 160 at 7° from [10−1], with a harmonic mean of 3.07. Within the layers the mass runs from 1.47 mₑ along b to 3.44 along [101], with a harmonic mean of 2.06. Their density-of-states mass, with all bands and valleys, is 6.25 mₑ. At the edge's own wavevector, the next band lies 0.19 eV lower. Among the states within 0.1 eV of the edge, that vertical distance falls to zero.", "The gap of these bands, 1.61 eV, is well under HSE06's with spin–orbit coupling, 3.24, so their edges may be other states than the real ones, or have other shapes.", "The remaining notes are on the crystal's structure and ground state.", "The crystal lies 42 meV per atom above another structure of this formula, a measured one (COD 4331391) in space group I4/mcm."], "on_the_method": {"known_error": "We have no test on bands as narrow as its electrons' and holes', whose masses depend strongly on the functional, and whose real carriers often hop as small polarons."}}, "run_times": {"this_property": ["r²SCAN+rVV10 single point with band energies, 5 runs (12 atoms, 72 k-points): from 8 s (bands at 259 k-points) to 18 s (bands at 320 k-points) on 16 vCPUs, summing to 55 s.", "r²SCAN+rVV10 single point with band energies (12 atoms, 72 k-points, bands at 1 k-point): 9 s on 4 vCPUs (AMD EPYC).", "BoltzTraP2, band interpolation and Boltzmann transport (12 atoms, 5 bands, 593 irreducible k-points): 9 s on 4 vCPUs (AMD EPYC).", "Together these used 16 vCPU-minutes."]}}